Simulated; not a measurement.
{"formula": "Zr3Al3C5", "space_group": "P6_3/mmc", "property": "Bader charges", "method": {"name": "r²SCAN, with Bader's analysis of the density", "program": "our DFT code", "known_error": "In our tests on over 100 crystals, our DFT code's and VASP's mean charges of an element differed by 0.01 e in the median, and by about 0.3 e at most, in perchlorates, where our DFT code's match a calculation with all the electrons."}, "notes": ["Sites are numbered by element in the order of the structure's list, and are given only where an element's atoms differ by 0.05 e or more.", "A Bader charge is not an oxidation state: in a salt it's usually smaller, and in an alloy it also counts how the atoms share the space.", "Our own script averages the atoms' charges, and gives any maximum of the density on a bond between two like atoms of a non-metal or metalloid to those atoms.", "Electrons between the atoms, as in an electride, count as an atom's unless the density has a maximum there."], "structure": {"cell": {"a": 3.348, "c": 27.636}, "sites": [["Zr", "2a", 0, 0, 0], ["Zr", "4f", "1/3", "2/3", 0.5955], ["Al", "2b", 0, 0, 0.25], ["Al", "4f", "1/3", "2/3", 0.1774], ["C", "2c", "1/3", "2/3", 0.25], ["C", "4e", 0, 0, 0.1525], ["C", "4f", "1/3", "2/3", 0.0502]], "relaxed_in": "r²SCAN", "starting_structure": "a calculated one from the Materials Project"}, "values": {"mean_charges_e": {"Zr": 1.97, "Al": 2.37, "C": -2.6}, "charges_of_unlike_sites_e": {"C1": -3.23, "C2": -2.8, "C3": -2.1}, "mean_basin_volumes_Å3": {"Zr": 11.7, "Al": 4.2, "C": 17.3}}, "ground_state": {"method": "r²SCAN", "program": "our DFT code", "energy_above_hull_meV_per_atom": 0, "magnetic_order": "none"}, "run_times": {"this_property": ["Our DFT code, r²SCAN single point with Bader charges (22 atoms, 450 k-points): 20 s on 16 vCPUs (Intel Xeon)."]}}